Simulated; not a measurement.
{"formula": "Ca2Ni4SnSi", "space_group": "P-3m1", "property": "relaxed structure and formation energy", "method": {"name": "r²SCAN", "program": "dft", "known_error": "On alloys and other crystals with few anions or none in our tests, it missed measured formation enthalpies by 0.05 eV per atom and volumes by 1.5% on average. Its competing phases and elements may have used any of our builds. Put on one zero, their energies agreed within 0.13 meV per atom in nine of ten, but about one magnetic run in fifty ended in another state."}, "notes": ["A learned potential took the relaxation's first steps, and DFT finished it. No distortion of lower symmetry was looked for, except any that an order of spins or orbitals brings, so the crystal may be unstable against one.", "The values with spin–orbit coupling rest on a further run, with no atom moved. All the others leave it out.", "The hull is built from a list of measured and predicted phases of these elements, in the same method. Most of those were relaxed by a learned potential and then loosely by DFT, which in a few left the potential's cell as it was.", "In our tests the cohesive energies of 22 transition metals missed by 0.4 eV per atom on average, and a compound carries its elements' errors in proportion.", "The states at the Fermi level are averaged over about 0.1 eV.", "A label such as Ni1 counts that element's sites, in the structure's order.", "Our list of phases has no other structure of this formula, so none was compared.", "r²SCAN puts grey tin, the reference for Sn, about 0.1 eV per atom too far below white tin, the metal (against the real difference in Mehl et al., arXiv:2010.07168). So a metal's formation energy can be about 0.1 eV too high for each Sn atom, as our fit to measured intermetallics also finds, with a wide scatter. That changes its energy above the hull only where elemental Sn is a competing phase."], "values": {"formation_energy_eV_per_atom": -0.381, "energy_above_hull_meV_per_atom": 124, "cohesive_energy_eV_per_atom": 4.22, "band_gap_eV": 0.0, "states_at_fermi_level_per_eV_per_atom": 0.53, "unenhanced_sommerfeld_coefficient_mJ_per_K2_per_mol_of_atoms": 1.26, "density_g_per_cm3": 5.24, "volume_Å3_per_atom": 18.28, "magnetic_order": "none", "formation_energy_with_spin_orbit_eV_per_atom": -0.382, "band_gap_with_spin_orbit_eV": 0.0, "states_at_fermi_level_with_spin_orbit_per_eV_per_atom": 0.53, "dimensions_of_bonding": 3, "is_polar": false, "nearest_neighbours_Å": {"Ni–Si": 2.42, "Ni–Sn": 2.43, "Ca–Ni": 2.73}, "neighbours": {"Ca": "8 Ni (1 at 2.73, 1 at 2.91 and 6 at 3.17 Å), 3 Si at 3.40 Å and 3 Sn at 3.46 Å", "Ni1": "3 Si at 2.42 Å, 3 Ni at 2.48 Å and 4 Ca (1 at 2.73 and 3 at 3.17 Å)", "Ni2": "3 Sn at 2.43 Å, 3 Ni at 2.54 Å and 4 Ca (1 at 2.91 and 3 at 3.17 Å)", "Sn": "6 Ni at 2.43 Å and 6 Ca at 3.46 Å [distorted icosahedron]", "Si": "6 Ni at 2.42 Å and 6 Ca at 3.40 Å [distorted icosahedron]"}, "lowest_mixture_of_other_formulas": [{"formula": "Ni3Si", "space_group": "Pm-3m", "share_of_atoms": 0.5, "formation_energy_eV_per_atom": -0.437, "structure_is_from": "the Materials Project"}, {"formula": "Ca2Sn", "space_group": "Pnma", "share_of_atoms": 0.375, "formation_energy_eV_per_atom": -0.766, "structure_is_from": "the Materials Project"}, {"formula": "Ni", "share_of_atoms": 0.125}], "energy_above_that_mixture_meV_per_atom": 124}, "structure": {"cell": {"a": 4.15, "c": 9.805}, "sites": [["Ca", "2d", "1/3", "2/3", 0.2547], ["Ni", "2d", "1/3", "2/3", 0.5332], ["Ni", "2d", "1/3", "2/3", 0.9575], ["Sn", "1a", 0, 0, 0], ["Si", "1b", 0, 0, 0.5]], "relaxed_in": "r²SCAN", "before_relaxation": {"source": "a calculated one from the Open Quantum Materials Database", "space_group": "P-3m1", "cell": {"a": 4.161, "c": 9.712}, "sites": [["Ca", "2d", "1/3", "2/3", 0.2551], ["Ni", "2d", "1/3", "2/3", 0.5377], ["Ni", "2d", "1/3", "2/3", 0.9526], ["Sn", "1a", 0, 0, 0], ["Si", "1b", 0, 0, 0.5]]}}, "notes_on_the_results": {"notes": ["The formation energy is relative to fcc Ca, ferromagnetic fcc Ni, grey Sn and diamond Si.", "No lower state came from starting with parallel or opposed spins."]}, "run_times": {"relaxation_and_ground_state": ["The learned potential PET-OMat, first guess at the structure, which DFT may not use (8 atoms): 10 s on 4 vCPUs (Intel Xeon).", "r²SCAN single point, 8 runs (8 atoms): from 10 s (243 k-points, light settings) to 26 s (243 k-points, spin-polarised, light settings) on 4 vCPUs (Intel Xeon), summing to 2.5 min.", "r²SCAN single point, 3 runs (16 atoms, 144 k-points, spin-polarised, light settings): 10 to 14 s each on 16 vCPUs, summing to 35 s.", "r²SCAN relaxation (8 atoms, 243 k-points, 6 steps): 35 s on 4 vCPUs (Intel Xeon).", "r²SCAN relaxation (8 atoms, 576 k-points, 4 steps): 5 s on 16 vCPUs (AMD EPYC).", "r²SCAN single point with band energies (8 atoms, 400 k-points, bands at 192 k-points): 5 s on 16 vCPUs (AMD EPYC).", "r²SCAN single point with density of states (8 atoms, 144 k-points, 1,152-point k-mesh for the density of states): 19 s on 4 vCPUs (Intel Xeon).", "r²SCAN+SOC single point with density of states (8 atoms, 144 k-points, 1,152-point k-mesh for the density of states): 12 s on 16 vCPUs (Intel Xeon).", "Together these used 30 vCPU-minutes."]}}